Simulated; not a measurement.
{"formula": "SrBrCl", "space_group": "P2_1/m", "property": "Bader charges", "method": {"name": "r²SCAN+rVV10, with Bader's analysis of the density", "program": "our DFT code", "known_error": "In our tests on over 100 crystals, our DFT code's and VASP's mean charges of an element differed by 0.01 e in the median, and by about 0.3 e at most, in perchlorates, where our DFT code's match a calculation with all the electrons."}, "notes": ["A Bader charge is not an oxidation state: in a salt it's usually smaller, and in an alloy it also counts how the atoms share the space.", "Our own script averages the atoms' charges, and gives any maximum of the density on a bond between two like atoms of a non-metal or metalloid to those atoms.", "The remaining notes are on the crystal's structure and ground state.", "The gap of a halide in r²SCAN+rVV10 is typically 25 to 35% too narrow, by our tests."], "caution": "The crystal's structure or ground state is in some doubt; see the notes after the results.", "values": {"mean_charges_e": {"Sr": 1.62, "Br": -0.8, "Cl": -0.82}, "mean_basin_volumes_Å3": {"Sr": 19.1, "Br": 39.2, "Cl": 35.4}}, "structure": {"cell": {"a": 5.772, "b": 4.6, "c": 7.536, "beta": 106.85}, "sites": [["Sr", "2e", 0.1682, 0.25, 0.2659], ["Br", "2e", 0.7306, 0.25, 0.4333], ["Cl", "2e", 0.7463, 0.25, 0.9384]], "relaxed_in": "r²SCAN+rVV10", "starting_structure": "a calculated one from the Alexandria database"}, "ground_state": {"method": "r²SCAN+rVV10", "program": "our DFT code", "energy_above_hull_meV_per_atom": 62, "magnetic_order": "none"}, "notes_on_the_results": {"notes": ["The basins leave out 2% of the cell, where the density is under 0.001 electrons per bohr³.", "The remaining notes are on the crystal's structure and ground state.", "The crystal lies 62 meV per atom above another structure of this formula, one from our own calculations in space group Pnma."]}, "run_times": {"this_property": ["Our DFT code, r²SCAN+rVV10 single point with Bader charges (6 atoms, 210 k-points): 9 s on 4 vCPUs (AMD EPYC)."]}}